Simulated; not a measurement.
{"formula": "Sr5Cr2N7", "space_group": "P-1", "property": "spin–orbit splittings at the band edges", "method": {"name": "r²SCAN with spin–orbit coupling", "program": "dft", "known_error": "In our tests on 11 semiconductors with no atom heavier than tellurium, r²SCAN's split-off energies were typically 5% under the measured ones (in Carrier and Wei, arXiv:cond-mat/0403409), while its gaps are usually too narrow, and its spin splittings have had only one test against measurement (Sakano et al., arXiv:1205.3005)."}, "notes": ["The bands, and so the gap, were made self-consistent with spin–orbit coupling, with no atom moved.", "The crystal has an inversion, which with time reversal keeps every level twofold, so no band's spins are split.", "Coordinates of k are in the reciprocal axes of the conventional cell.", "The remaining notes are on the crystal's structure and ground state.", "The gap in r²SCAN is typically 20 to 30% too narrow, by our tests."], "values": {"r²SCAN_gap_without_the_coupling_eV": 1.11, "r²SCAN_gap_with_the_coupling_eV": 1.11, "valence_top_at": "zone-boundary point k = (0, 0, 0.5)", "conduction_bottom_at": "zone-boundary point k = (0.5, 0, 0.5)", "valence_spin_splitting_meV": 0, "valence_spin_splitting_coefficient_α_eV_Å": 0, "conduction_spin_splitting_meV": 0, "conduction_spin_splitting_coefficient_α_eV_Å": 0}, "structure": {"cell": {"a": 6.292, "b": 8.905, "c": 9.024, "alpha": 65.31, "beta": 82.45, "gamma": 90.24}, "sites": [["Sr", "2i", 0.0954, 0.2131, 0.4173], ["Sr", "2i", 0.2118, 0.413, 0.6521], ["Sr", "2i", 0.228, 0.0112, 0.078], ["Sr", "2i", 0.3552, 0.5866, 0.165], ["Sr", "2i", 0.3864, 0.8415, 0.7327], ["Cr", "2i", 0.0731, 0.3656, 0.0237], ["Cr", "2i", 0.3812, 0.7847, 0.406], ["N", "2i", 0.0591, 0.558, 0.8302], ["N", "2i", 0.0797, 0.7924, 0.9798], ["N", "2i", 0.161, 0.673, 0.3948], ["N", "2i", 0.273, 0.9474, 0.4441], ["N", "2i", 0.3236, 0.3101, 0.0724], ["N", "2i", 0.4491, 0.1435, 0.782], ["N", "2i", 0.4793, 0.3375, 0.4348]], "relaxed_in": "r²SCAN", "starting_structure": "a guess, made by putting other elements into another crystal's structure, and relaxing or resizing it with learned potentials"}, "ground_state": {"method": "r²SCAN", "program": "dft", "energy_above_hull_meV_per_atom": 0, "magnetic_order": "none"}, "notes_on_the_results": {"notes": ["Without the coupling, neither edge is a threefold level that lies clear of the other bands, so no split-off energy is given."]}, "run_times": {"this_property": ["r²SCAN+SOC single point with band energies (28 atoms, 36 k-points, with a search for the band edges over many further k-points): 41 s on 16 vCPUs (AMD EPYC)."]}}